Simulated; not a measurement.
{"material": "amorphous SiO₂/largely crystalline HfO₂ with an oxide layer of 50% Li and 50% Sr", "family": "dipole layers between amorphous silica and largely crystalline hafnia", "design": {"dopant": "Sr", "codopant": "Li", "share": 50}, "added_cations_1e14_per_cm2": {"Li": 3.63, "Sr": 3.63}, "method": "Learned potentials made this structure. NEP89 quenched the two films, and PET-MAD relaxed them, and then, with every mass set to 25 u, melted the middle of the stack at 5000 K, held it at 3200 K for 4.5 ps, cooled it to 1400 K in 9 ps and then to 100 K, and relaxed it. r²SCAN at 500 eV (PAW, Γ point, dipole correction) then relaxed it for up to 12 steps, towards 0.12 eV/Å. Atoms tagged 0 stayed where the potentials put them, and those tagged 2 moved as one body. The undoped stacks' and crystalline oxides' values were calculated beforehand in the DFT code, with the same PAW files. A threshold shift is the vacuum step of a blank, which is the same stack with a layer of HfO₂, less this stack's.", "check_against_measurements": "This method missed its check: for six elements, differences between mean shifts were 0.32 V off, where 0.25 was allowed and predicting no change gives 0.44. That supports a large change's direction, and not its size. The other quantities are unchecked. No measured shift was compared for Li. Measured with Sr alone, in other stacks: the most negative of five caps of unknown dose (Kirsch et al., Applied Physics Letters, 2008), whose shifts were 0.25 to 0.6 V in size (Sivasubramani et al., VLSI Symposium 2007).", "limits": "There is no silicon channel, gate metal or fixed charge, and the layer was put at the interface by hand. The potentials have no explicit long-range electrostatics. PET-MAD's energies favour large dipoles more than r²SCAN's do, so it probably exaggerates differences between layers. The slab's free faces can set its gap. The melt's height is fixed by an assumed volume for each oxide, which the added thickness mostly repeats.", "note": "This is one small glass. Its step scatters from glass to glass by 0.6 to 1.2 V, depending on the layer, so only the mean of many is a prediction. A state's shares are as the DFT code divides it among the atoms, and another division would give other shares.", "zero_of_the_shifts": "The blank only adds HfO₂ to HfO₂, which should shift nothing, yet its vacuum step lies 0.26 ± 0.05 V from that of the stack with no layer, for an unknown cause. So the zero of these shifts is unsure by about that much, and those from the blank were mostly more negative than the measured ones.", "threshold_shift_of_all_cells_V": {"mean": -0.884, "standard_error": 0.082, "cells": 128, "mean_from_the_stack_with_no_layer": -0.619}, "r2SCAN": {"vacuum_step_hafnia_less_silica_eV": -2.124, "slab_gap_eV": 3.067, "highest_filled_state_shares": {"Si": 0.04, "O": 0.94, "Hf": 0.0, "Sr": 0.01, "Li": 0.0}, "lowest_empty_state_shares": {"Si": 0.0, "O": 0.39, "Hf": 0.61, "Sr": 0.0, "Li": 0.0}, "threshold_shift_V": 0.644, "largest_force_left_eV_per_angstrom": 0.116, "dopants": {"Li": {"effective_coordination_number": 3.24, "oxygen_bond_angstrom": 1.929, "share_of_its_oxygens_on_Si": 0.67, "share_of_its_oxygens_on_Hf": 0.42}, "Sr": {"effective_coordination_number": 5.3, "oxygen_bond_angstrom": 2.544, "share_of_its_oxygens_on_Si": 0.71, "share_of_its_oxygens_on_Hf": 0.47}}, "Si_O_Si_bridges": 40, "oxygens_on_one_Si": 16, "O_O_bonds": 0}, "structure_from_the_learned_potentials": {"cell_angstrom": [10.5, 10.5, 28.0], "elements": "Si O Si O O O O O O Si O O Si O O O Si O O O Si O O O Si O O O O O Si O Si Si Si Si Si Si O O O O O Si Si O O O Si O O Si O Si Si O O Si O Si O O O O Si O O O O O Si O O Hf O O O O O O O O Hf Hf O Hf O O Hf O O O O O O O O O Hf Hf Hf Hf Hf Hf Hf O Hf O O O O O Hf Hf Hf Hf O O O Hf O O O Hf O O O Hf O O O O O Hf Hf O O O O Hf O Hf O O O O Sr O Li Sr O O Li Li Sr Sr O Li", "tags": "00101001100001000111111100000101000011100011011011010110011001000110111021122122111211212121211222121211122111121121221122221122221212211212122111111111111111", "positions_angstrom": [[4.132, 8.754, 5.8], [2.688, 8.373, 5.098], [1.319, 6.59, 16.492], [7.721, 10.191, 6.161], [8.728, 8.441, 12.132], [3.812, 10.216, 6.408], [1.936, 1.716, 5.918], [6.507, 1.872, 10.321], [5.314, 1.189, 12.63], [5.612, 3.394, 6.512], [0.353, 2.418, 8.008], [10.269, 0.332, 6.514], [8.254, 7.881, 8.335], [9.448, 2.69, 10.198], [8.756, 3.938, 7.77], [3.432, 5.638, 8.218], [9.342, 2.672, 8.601], [1.467, 1.786, 10.515], [0.955, 4.246, 10.696], [5.774, 4.451, 10.506], [3.975, 9.129, 10.6], [4.038, 2.457, 10.18], [10.272, 2.631, 12.567], [2.008, 5.924, 12.38], [0.407, 1.832, 6.47], [3.043, 1.366, 8.187], [9.001, 9.326, 8.318], [4.945, 4.82, 6.088], [0.233, 7.231, 5.419], [9.917, 6.229, 11.549], [9.237, 6.753, 5.858], [3.69, 7.884, 9.527], [8.638, 3.799, 6.143], [2.546, 6.866, 8.843], [3.883, 5.871, 6.663], [1.753, 7.31, 5.945], [0.946, 5.764, 11.213], [7.835, 9.445, 13.023], [2.996, 10.367, 10.278], [9.83, 2.774, 5.642], [2.514, 5.866, 5.768], [5.71, 3.415, 8.116], [3.706, 2.119, 14.441], [5.238, 2.213, 13.904], [7.04, 8.724, 5.942], [7.472, 10.344, 17.326], [2.87, 6.93, 16.945], [8.46, 1.379, 8.123], [5.502, 3.122, 9.748], [8.64, 9.66, 14.417], [4.424, 7.41, 6.688], [8.464, 6.979, 11.427], [5.634, 8.903, 5.138], [5.155, 8.434, 14.391], [0.368, 2.82, 11.101], [9.16, 6.843, 7.481], [8.917, 5.226, 5.43], [2.871, 1.404, 9.79], [8.072, 7.305, 9.845], [3.354, 1.25, 6.619], [6.888, 8.104, 7.463], [1.389, 6.596, 9.884], [7.098, 3.296, 5.846], [4.581, 2.198, 6.107], [8.854, 0.055, 7.273], [6.164, 1.71, 15.198], [7.605, 0.274, 12.058], [1.863, 7.658, 7.565], [7.36, 6.238, 12.322], [5.48, 9.877, 10.575], [6.136, 0.655, 11.341], [8.114, 7.74, 5.195], [9.142, 1.632, 22.848], [9.128, 10.475, 18.677], [10.423, 1.523, 19.156], [6.333, 1.629, 22.898], [9.143, 5.134, 22.845], [2.585, 0.176, 17.073], [1.403, 3.38, 21.086], [3.898, 8.63, 22.849], [5.023, 8.872, 18.491], [0.548, 6.265, 17.913], [2.668, 0.555, 15.083], [10.437, 10.378, 22.474], [0.198, 3.583, 17.601], [6.656, 1.749, 17.107], [3.893, 1.636, 22.844], [1.456, 5.306, 15.543], [7.77, 1.631, 21.375], [8.087, 3.229, 17.064], [3.934, 6.88, 20.889], [2.65, 8.616, 19.285], [9.149, 8.632, 22.848], [7.254, 5.247, 15.242], [3.118, 5.126, 19.21], [3.89, 5.134, 22.849], [6.332, 5.13, 22.899], [3.928, 3.387, 20.889], [10.153, 9.543, 15.69], [5.187, 6.881, 22.475], [1.25, 1.854, 17.553], [2.522, 5.132, 21.373], [9.206, 3.204, 18.802], [9.433, 7.093, 18.733], [3.852, 7.005, 18.683], [6.653, 3.381, 21.085], [10.44, 6.881, 22.47], [3.779, 8.447, 12.005], [10.024, 0.658, 16.876], [7.829, 1.671, 19.172], [1.311, 1.966, 15.551], [9.179, 3.38, 20.891], [7.108, 5.13, 17.127], [4.074, 3.225, 18.73], [7.77, 5.131, 21.374], [6.701, 8.406, 17.54], [9.182, 10.379, 20.891], [1.083, 5.131, 22.896], [8.334, 5.122, 19.078], [3.672, 10.333, 18.753], [1.083, 1.63, 22.902], [6.339, 8.632, 22.9], [6.656, 10.38, 21.083], [5.182, 3.381, 22.472], [1.091, 10.018, 14.431], [7.98, 8.622, 19.29], [6.658, 6.882, 21.088], [5.19, 10.379, 22.473], [1.406, 10.381, 21.086], [3.933, 10.378, 20.892], [10.091, 8.85, 17.9], [9.183, 6.882, 20.888], [5.056, 1.335, 18.291], [2.525, 8.632, 21.375], [2.519, 1.631, 21.375], [2.681, 1.642, 19.279], [5.458, 3.754, 13.557], [1.409, 6.883, 21.081], [5.673, 6.463, 17.924], [10.433, 3.38, 22.475], [0.567, 7.739, 15.649], [7.774, 8.631, 21.376], [1.09, 8.629, 22.898], [5.592, 3.732, 17.483], [3.983, 9.527, 14.655], [6.117, 8.314, 15.705], [4.744, 6.079, 11.745], [8.179, 6.974, 17.201], [7.158, 6.832, 14.27], [3.859, 4.704, 15.275], [2.819, 3.275, 17.294], [4.576, 6.94, 14.143], [1.653, 4.667, 17.953], [8.572, 1.929, 11.711], [2.167, 7.898, 13.622], [10.356, 3.636, 14.835], [6.35, 8.832, 13.302], [6.99, 4.698, 13.377]]}, "structure_after_r2SCAN": {"cell_angstrom": [10.5, 10.5, 28.0], "elements": "Si O Si O O O O O O Si O O Si O O O Si O O O Si O O O Si O O O O O Si O Si Si Si Si Si Si O O O O O Si Si O O O Si O O Si O Si Si O O Si O Si O O O O Si O O O O O Si O O Hf O O O O O O O O Hf Hf O Hf O O Hf O O O O O O O O O Hf Hf Hf Hf Hf Hf Hf O Hf O O O O O Hf Hf Hf Hf O O O Hf O O O Hf O O O Hf O O O O O Hf Hf O O O O Hf O Hf O O O O Sr O Li Sr O O Li Li Sr Sr O Li", "tags": "00101001100001000111111100000101000011100011011011010110011001000110111021122122111211212121211222121211122111121121221122221122221212211212122111111111111111", "positions_angstrom": [[4.132, 8.754, 5.8], [2.688, 8.373, 5.098], [1.08, 6.872, 16.263], [7.721, 10.191, 6.161], [8.72, 8.456, 12.166], [3.812, 10.216, 6.408], [1.936, 1.716, 5.918], [6.51, 1.912, 10.204], [5.349, 1.284, 12.5], [5.612, 3.394, 6.512], [0.353, 2.418, 8.008], [10.269, 0.332, 6.514], [8.254, 7.881, 8.335], [9.443, 2.709, 10.194], [8.756, 3.938, 7.77], [3.432, 5.638, 8.218], [9.342, 2.672, 8.601], [1.459, 1.822, 10.54], [0.935, 4.271, 10.715], [5.785, 4.489, 10.458], [3.98, 9.176, 10.517], [4.022, 2.502, 10.172], [10.199, 2.682, 12.563], [2.017, 5.898, 12.47], [0.407, 1.832, 6.47], [3.043, 1.366, 8.187], [9.001, 9.326, 8.318], [4.945, 4.82, 6.088], [0.233, 7.231, 5.419], [9.962, 6.3, 11.596], [9.237, 6.753, 5.858], [3.687, 7.928, 9.464], [8.638, 3.799, 6.143], [2.546, 6.866, 8.843], [3.883, 5.871, 6.663], [1.753, 7.31, 5.945], [0.972, 5.766, 11.27], [7.726, 9.489, 12.914], [2.962, 10.405, 10.288], [9.83, 2.774, 5.642], [2.514, 5.866, 5.768], [5.71, 3.415, 8.116], [3.52, 2.282, 14.018], [5.099, 2.406, 13.662], [7.04, 8.724, 5.942], [7.316, 10.662, 17.103], [2.642, 7.166, 16.696], [8.46, 1.379, 8.123], [5.493, 3.159, 9.718], [8.403, 9.864, 14.329], [4.424, 7.41, 6.688], [8.483, 7.006, 11.422], [5.634, 8.903, 5.138], [4.899, 8.631, 14.12], [0.341, 2.844, 11.114], [9.16, 6.843, 7.481], [8.917, 5.226, 5.43], [2.856, 1.447, 9.786], [8.107, 7.324, 9.85], [3.354, 1.25, 6.619], [6.888, 8.104, 7.463], [1.466, 6.62, 9.973], [7.098, 3.296, 5.846], [4.581, 2.198, 6.107], [8.854, 0.055, 7.273], [5.945, 2.0, 15.033], [7.586, 0.271, 11.887], [1.863, 7.658, 7.565], [7.338, 6.257, 12.237], [5.463, 9.931, 10.448], [6.129, 0.706, 11.206], [8.114, 7.74, 5.195], [8.969, 1.946, 22.596], [8.957, 10.788, 18.431], [10.258, 1.821, 18.908], [6.16, 1.944, 22.646], [8.97, 5.449, 22.593], [2.44, 0.458, 16.793], [1.23, 3.695, 20.834], [3.725, 8.945, 22.597], [4.85, 9.166, 18.308], [0.328, 6.591, 17.701], [2.445, 0.814, 14.795], [10.264, 10.693, 22.222], [0.078, 3.879, 17.398], [6.488, 2.06, 16.928], [3.72, 1.951, 22.592], [1.066, 5.542, 15.379], [7.597, 1.946, 21.123], [7.978, 3.502, 16.818], [3.761, 7.194, 20.637], [2.459, 8.92, 19.03], [8.976, 8.947, 22.596], [7.252, 5.419, 15.034], [2.939, 5.426, 18.964], [3.717, 5.449, 22.597], [6.159, 5.444, 22.647], [3.755, 3.702, 20.637], [9.977, 9.822, 15.5], [5.014, 7.196, 22.222], [1.118, 2.153, 17.301], [2.348, 5.447, 21.121], [9.06, 3.509, 18.559], [9.207, 7.407, 18.482], [3.662, 7.301, 18.4], [6.48, 3.696, 20.833], [10.267, 7.196, 22.218], [3.814, 8.481, 11.926], [9.882, 0.984, 16.622], [7.663, 1.987, 18.942], [1.19, 2.307, 15.301], [9.006, 3.694, 20.639], [6.937, 5.433, 16.901], [3.905, 3.529, 18.477], [7.597, 5.446, 21.122], [6.488, 8.735, 17.268], [9.009, 10.694, 20.638], [0.91, 5.446, 22.644], [8.158, 5.437, 18.813], [3.5, 10.624, 18.5], [0.91, 1.945, 22.65], [6.166, 8.947, 22.648], [6.483, 10.695, 20.83], [5.009, 3.696, 22.22], [0.85, 10.316, 14.171], [7.808, 8.947, 19.048], [6.485, 7.197, 20.836], [5.017, 10.694, 22.221], [1.233, 10.696, 20.834], [3.76, 10.692, 20.64], [9.902, 9.161, 17.639], [9.01, 7.197, 20.636], [4.874, 1.614, 18.06], [2.352, 8.947, 21.123], [2.346, 1.946, 21.123], [2.502, 1.95, 19.022], [5.297, 3.947, 13.301], [1.236, 7.198, 20.828], [5.485, 6.777, 17.649], [10.26, 3.694, 22.223], [0.415, 8.044, 15.391], [7.601, 8.946, 21.124], [0.916, 8.944, 22.646], [5.531, 3.999, 17.405], [3.689, 9.727, 14.278], [5.734, 8.783, 15.526], [4.789, 6.136, 11.65], [7.967, 7.308, 16.935], [6.836, 6.93, 14.014], [3.252, 4.805, 14.643], [2.709, 3.581, 17.001], [4.474, 7.072, 14.031], [1.533, 4.978, 17.632], [8.599, 1.894, 11.693], [1.887, 8.185, 13.284], [9.906, 3.837, 14.817], [6.241, 8.857, 13.116], [6.924, 4.747, 13.265]]}, "run_times": ["melt and quench of 2 cells with the learned potential PET-MAD, 64 runs (158 atoms): 2,682 to 5,552 s each on 4 vCPUs (AMD EPYC, Intel Xeon).", "r²SCAN relaxation, 128 runs (158 atoms): 75 to 1,528 s each on 16 vCPUs (AMD EPYC, Intel Xeon).", "HSE06 single point, 4 runs (158 atoms): 374 to 922 s each on 16 vCPUs (AMD EPYC, Intel Xeon)."]}